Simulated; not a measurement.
{"formula": "GaBO3", "space_group": "R-3c", "property": "band gap's change with temperature", "method": {"name": "the non-adiabatic theory of Allen, Heine and Cardona, with r²SCAN's electrons and harmonic phonons from displaced atoms in a supercell, and a learned potential's thermal expansion", "program": "VASP 6.6.1, with our DFT code for the Born charges, the electronic permittivity and the expansion's effect on the gap; UPET 0.3.1 for the learned potentials; phonopy 4.13.0 to test the phonons; and our own scripts for the force constants, the longest polar waves, Fröhlich's estimate and the expansion", "known_error": "In our tests on tetrahedral group IV, III–V and II–VI semiconductors, 12 slopes near 300 K were typically 12% off measurement, mostly too gentle, and 15 zero-point shifts 40% off (most against the values in Miglio et al., arXiv:2011.12765), mostly too large in size, but other crystals may err far more: in LiH the method missed nearly all of the gap's measured fall from 0 to 300 K."}, "notes": ["Each shift, and each change of the cell, is from the static crystal, whose atoms are at rest. A band edge's shift is positive upward in energy. The edges' wave vectors are the ground state's, and a real or warm crystal may order its valleys otherwise. Excitons, spin–orbit coupling and the phonons' anharmonicity are left out.", "The thermal expansion is by the quasi-harmonic approximation to first order, in the learned potential PET-OMAD, on a structure that the potential relaxed and DFT didn't. Its strains are put on the cell that is given, and DFT gives their effect on the gap.", "Such potentials' expansions are typically 10 to 20% off measurement, and sometimes far more, and they often err on which axis expands more.", "The phonons were calculated in one supercell, of 80 atoms and with one wave vector for its electrons, and interpolated to a mesh of 18×18×18, with a correction for longer polar waves.", "A broadening of the levels by 20 meV leaves the polar phonons' part of the slope unsure by about 20%, and usually too steep.", "Fröhlich's binding, αħω, is what the field of the polar phonons alone would give a carrier at its band edge, and is only for comparison. Its mass is the square of the mean of √m over directions and over the edge's bands, a polar phonon's energy from the edge.", "The gap at 300 K is the ground state's gap plus the shift, so it has that gap's error.", "The remaining notes are on the crystal's structure and ground state.", "The gap in r²SCAN is typically 20 to 30% too narrow, by our tests."], "caution": "Some of these results are doubtful; see the notes after them.", "values": {"slope_at_300_K_meV_per_K": -1.06, "zero_point_shift_meV": -758, "shift_at_300_K_meV": -919, "change_from_0_to_300_K_meV": -161, "band_gap_at_300_K_in_r²SCAN_eV": 4.12, "by_vibrations_at_a_fixed_lattice": {"slope_at_300_K_meV_per_K": -0.78, "zero_point_shift_meV": -628, "shift_at_300_K_meV": -745}, "by_thermal_expansion": {"slope_at_300_K_meV_per_K": -0.28, "zero_point_shift_meV": -131, "shift_at_300_K_meV": -175}, "valence_edge_at_a_fixed_lattice": {"at": "Γ", "slope_at_300_K_meV_per_K": 0.45, "zero_point_shift_meV": 391, "shift_at_300_K_meV": 461}, "conduction_edge_at_a_fixed_lattice": {"at": "Γ", "slope_at_300_K_meV_per_K": -0.33, "zero_point_shift_meV": -237, "shift_at_300_K_meV": -284}, "frohlich_coupling": {"hole": 3.8, "electron": 2.0}, "frohlich_binding_meV": {"hole": 306, "electron": 160}, "frohlich_mass_m_e": {"hole": 2.3, "electron": 0.63}, "mean_electronic_permittivity": 3.5, "mean_static_permittivity": 9.6, "mean_polar_phonon_meV": 81, "mean_phonon_meV": 70, "rms_displacement_along_one_axis_pm": {"B": {"0 K": 4.9, "300 K": 6.1}, "O": {"0 K": 4.9, "300 K": 6.4}, "Ga": {"0 K": 3.5, "300 K": 5.6}}, "volume_change_in_a_learned_potential_percent": {"0 K": 0.99, "300 K": 1.34}, "axes_change_at_300_K_in_a_learned_potential_percent": {"a": 0.33, "c": 0.68}}, "structure": {"cell": {"a": 4.572, "c": 14.198}, "sites": [["Ga", "6b", 0, 0, 0], ["B", "6a", 0, 0, 0.25], ["O", "18e", 0.301, 0, 0.25]], "relaxed_in": "r²SCAN", "starting_structure": "a measured one from the Crystallography Open Database"}, "ground_state": {"method": "r²SCAN", "program": "our DFT code", "energy_above_hull_meV_per_atom": 0, "band_gap_eV": 5.03, "magnetic_order": "none"}, "notes_on_the_results": {"notes": ["A second learned potential, PET-MAD, gives its own expansion, likewise of a structure that it relaxed, which moves the gap by −119 meV at 0 K and −158 meV at 300 K, with a slope of −0.250 meV/K.", "Halving that mesh moves the shifts at 0 and 300 K by 15 and 10 meV, and the slope by 0.04 meV/K.", "Another valley lies close to the valence edge, and may shift differently.", "In VASP's runs for the vibrations, the gap between the wave vectors of the ground state's edges is 5.06 eV before any shift."]}, "run_times": {"this_property": ["Our DFT code, r²SCAN single point, 8 runs (10 atoms): from 4 s (100 k-points) to 5 s (448 k-points) on 4 vCPUs (AMD EPYC), summing to 39 s.", "Our DFT code, r²SCAN DFPT permittivity and Born charges with their ground state (10 atoms, 100 k-points, further k-points of its own for the field's response): 16 s on 4 vCPUs (AMD EPYC).", "The learned potential PET-OMAD, relaxation, and quasi-harmonic phonons in supercells (10-atom unit cell): 48 s on 4 vCPUs (Intel Xeon).", "Our DFT code, r²SCAN single point with band energies, 9 runs (10 atoms, 100 k-points): from 3 s (bands at 11 k-points) to 5 s (bands at 28 k-points) on 4 vCPUs (AMD EPYC), summing to 41 s.", "The learned potential PET-MAD, relaxation, and quasi-harmonic phonons in supercells (10-atom unit cell): 66 s on 4 vCPUs (Intel Xeon)."]}}